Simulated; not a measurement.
{"formula": "RaGa2SiSe6", "space_group": "P1", "property": "electric field gradients and quadrupole couplings", "method": {"name": "r²SCAN+rVV10", "program": "dft", "known_error": "In our tests on 74 crystals, 83 quadrupole couplings of various elements lay typically 10% from the measured ones, and within 25% four times in five, though small ones can be far off."}, "notes": ["The gradients are for atoms at rest. Vzz is the tensor's principal value of largest size. A coupling is the size of eQVzz/h, for the isotope's tabulated quadrupole moment Q (Stone, IAEA, INDC(NDS)-0833, 2021). A site's number counts its element's sites in the structure's order.", "We haven't compared a gradient at Ra with measurement, so the known error doesn't cover it.", "The values leave out spin–orbit coupling.", "The remaining notes are on the crystal's structure and ground state.", "Nearly all the compounds of Ra from which the hull is built are copies of like elements' compounds, so a missing competing phase is likelier than usual.", "The gap in r²SCAN+rVV10 is typically 20 to 30% too narrow, by our tests."], "caution": "Some of these results are doubtful; see the notes after them.", "values": {"sites": {"Ra": {"Vzz_1e21_V_per_m2": 3.42, "asymmetry": 0.89}, "Ga1": {"Vzz_1e21_V_per_m2": -3.02, "asymmetry": 0.51, "Vzz_axis": "at 24° to its shortest bond (to Se)", "isotope": "69Ga", "quadrupole_coupling_size_MHz": 12.5, "highest_NQR_line_MHz": 6.51}, "Ga2": {"Vzz_1e21_V_per_m2": 3.0, "asymmetry": 0.87, "Vzz_axis": "at 73° to its shortest bond (to Se)", "isotope": "69Ga", "quadrupole_coupling_size_MHz": 12.4, "highest_NQR_line_MHz": 6.94}, "Si": {"Vzz_1e21_V_per_m2": 0.46, "asymmetry": 0.28}, "Se1": {"Vzz_1e21_V_per_m2": -24.8, "asymmetry": 0.88}, "Se2": {"Vzz_1e21_V_per_m2": -25.8, "asymmetry": 0.79}, "Se3": {"Vzz_1e21_V_per_m2": -26.6, "asymmetry": 0.66}, "Se4": {"Vzz_1e21_V_per_m2": -23.1, "asymmetry": 0.7}, "Se5": {"Vzz_1e21_V_per_m2": -26.6, "asymmetry": 0.72}, "Se6": {"Vzz_1e21_V_per_m2": -25.0, "asymmetry": 0.42}}}, "structure": {"cell": {"a": 6.469, "b": 6.555, "c": 6.663, "alpha": 99.41, "beta": 102.92, "gamma": 98.6}, "sites": [["Ra", "1a", 0, 0, 0], ["Ga", "1a", 0.5369, 0.3887, 0.8216], ["Ga", "1a", 0.7994, 0.5313, 0.4129], ["Si", "1a", 0.3824, 0.8157, 0.5526], ["Se", "1a", 0.1262, 0.5891, 0.2867], ["Se", "1a", 0.2491, 0.1206, 0.5759], ["Se", "1a", 0.4342, 0.7308, 0.8752], ["Se", "1a", 0.5723, 0.2556, 0.1388], ["Se", "1a", 0.6986, 0.8729, 0.4579], ["Se", "1a", 0.8822, 0.4432, 0.7511]], "relaxed_in": "r²SCAN+rVV10", "starting_structure": "a guess, made by putting other elements into another crystal's structure, with its cell estimated from like compounds, by learned potentials and a fit to DFT's volumes"}, "ground_state": {"method": "r²SCAN+rVV10", "program": "dft", "energy_above_hull_meV_per_atom": 0, "magnetic_order": "none"}, "notes_on_the_results": {"notes": ["By Löwdin's projections, Ga1's p orbital along the axis of Vzz holds 0.60 electrons, and the two across it 0.58 each on average; Ga2's p orbital along the axis of Vzz holds 0.56 electrons, and the two across it 0.60 each on average. These counts move charge from anions to cations, so they compare only between sites with like neighbours, and to about 0.03 electron. In our tests an imbalance of under 0.2 electron followed the gradient poorly.", "Where the asymmetry is near 1, Vzz's sign and axis say little."]}, "run_times": {"this_property": ["r²SCAN+rVV10 single point with electric field gradients (10 atoms, 168 k-points): 14 s on 16 vCPUs (AMD EPYC).", "r²SCAN+rVV10 single point (10 atoms, 168 k-points): 59 s on 16 vCPUs (Intel Xeon).", "Together these used 19 vCPU-minutes."]}}